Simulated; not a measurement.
{"formula": "MgPd15Bi4", "space_group": "P4/mmm", "property": "optical response and colour of a metal", "method": {"name": "r²SCAN", "program": "dft", "known_error": "In our tests on 21 metals, its reflectance near 633 nm missed the measured one by 4 percentage points in the median, but by 19 to 28 in copper, TiN and AuAl₂, and in an earlier test by 38 in VN."}, "notes": ["The spectrum is that of independent particles, without local fields or spin–orbit coupling. The free electrons' damping isn't calculated, but taken as 0.1 eV. The transitions between bands are smeared by 0.1 eV, and their lifetimes, which would smooth peaks and dips, are left out.", "A reflectance is a flat surface's at normal incidence, and the colour is that of its mirror reflection in daylight. They and ε are means over polarisations. The film is free-standing and has that mean ε, and the sunlight is AM1.5G. The sphere is far smaller than the wavelength, and a value for a range is a mean over photon energy.", "The lowest plasmon is taken as the first energy at which ε₁ rises through zero with an ε₂ under 2, or under 5 if that zero is sharp."], "values": {"unscreened_plasma_energy_of_free_electrons_eV": 2.79, "least_unscreened_plasma_energy_over_polarisations_eV": 2.06, "polarisation_of_plasmon_and_onset": "across c", "lowest_plasmon_eV": null, "interband_onset_eV": null, "reflectance_percent": {"450 nm": 65, "550 nm": 66, "633 nm": 66, "650 nm": 66}, "permittivity_at_633_nm": {"ε1": -5.8, "ε2": 39}, "interband_ε2": {"0.5 eV": 52, "0.75 eV": 50, "1 eV": 40, "1.25 eV": 33, "1.5 eV": 35, "2 eV": 37, "3 eV": 12, "5 eV": 6.9}, "plasmonic_quality_−ε1/ε2_at_633_nm": 0.15, "colour_CIELAB": {"L*": 85, "a*": 0, "b*": 1, "C*": 1}, "sunlight_absorbed_by_an_opaque_piece_percent": 37, "daylight_through_a_10_nm_film_percent": 14, "width_of_hyperbolic_range_eV": 0.0, "absorption_of_a_small_sphere_in_water_um2_per_um3": {"400 to 700 nm": 12, "700 to 1350 nm": 3.5}, "mean_interband_ε2_from_800_to_2500_nm": 41}, "structure": {"cell": {"a": 4.081, "c": 20.201}, "sites": [["Mg", "1a", 0, 0, 0], ["Pd", "1c", 0.5, 0.5, 0], ["Pd", "2e", 0, 0.5, 0.5], ["Pd", "2h", 0.5, 0.5, 0.1992], ["Pd", "2h", 0.5, 0.5, 0.3992], ["Pd", "4i", 0, 0.5, 0.0938], ["Pd", "4i", 0, 0.5, 0.2972], ["Bi", "2g", 0, 0, 0.1896], ["Bi", "2g", 0, 0, 0.3971]], "relaxed_in": "r²SCAN", "starting_structure": "a calculated one from the Alexandria database"}, "ground_state": {"method": "r²SCAN", "program": "dft", "energy_above_hull_meV_per_atom": 10, "magnetic_order": "none"}, "notes_on_the_results": {"notes": ["The free electrons' plasma energy is 2.79 eV (3.1 across c and 2.1 along c). The plasmon is given for light polarised across c, where the crystal conducts best. That polarisation's ε₁ first rises through zero at 0.55 eV, but with an ε₂ of 51 that is too damped to count as a plasmon. That polarisation has no plasmon up to 24 eV.", "Up to 8 eV, the mean ε₂ of the transitions between bands has a local peak of 42 at 1.8 eV. For light polarised across c, the ε₂ of the transitions between bands is already over 1 at 0.3 eV, the lowest energy that is looked at, so no onset is given.", "The absorption of a small sphere of it in water has no strong, clear peak between 0.5 and 5 eV, but rises to 70 μm² per μm³ by 5 eV. The sphere's plasmon needs ε₁ near −3.5 and a small ε₂.", "From 7.44 eV to 7.57 eV, ε₁ is negative for one polarisation and positive for another, and that is the widest of several such stretches. But to count as hyperbolic it has to be larger in size than ε₂ in both, and no such range is 0.05 eV wide. Within that stretch it comes nearest at 7.49 eV, where ε is −0.05 + 3.2i across c and 0.04 + 2.9i along c."]}, "run_times": {"this_property": ["r²SCAN single point with independent-particle optics (20 atoms, 256 k-points, 128-point k-mesh for the optics, 351 bands, k·p interpolation between the k-points): 3.3 min on 16 vCPUs (AMD EPYC)."]}}